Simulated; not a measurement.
{"formula": "Li3(N2H4)(BH4)3", "space_group": "P2_1", "property": "phonon spectrum", "method": {"name": "harmonic phonons by finite displacements in r²SCAN", "program": "Our DFT code for the forces and phonopy 4.13 for the interpolation, with our own scripts for the force constants and sums", "known_error": "In our tests of r²SCAN, 11 of 136 crystals with a measured structure had an imaginary mode, and in 7 crystals whose lowest mode was at 20i to 73i cm⁻¹, VASP's lay within 9 cm⁻¹ of it."}, "notes": ["The force constants are from frozen waves at 8 distinct wavevectors, on a superlattice that is at least 13 Å across.", "The LO–TO splitting is from Born charges and ε∞ found by perturbation theory in our DFT code with r²SCAN.", "The optical frequencies at Γ are without the shift of the longitudinal modes.", "The zone's boundary is listed only where a wave doubles the cell.", "The dispersion's lines are in the reciprocal axes of the conventional cell, and run from Γ up to the wave that doubles the primitive cell. A point with * is interpolated, which is least sure for the lowest branches, and can make a real mode imaginary. At ζ = 0 the longitudinal modes have their shift for that direction. Only the lowest and the highest modes are listed, and … stands for the rest.", "A negative frequency is an imaginary one.", "Wavevectors q are in the reciprocal axes of the conventional cell.", "The remaining notes are on the crystal's structure and ground state.", "The gap in r²SCAN is typically 20 to 30% too narrow, by our tests."], "caution": "Some of these results are doubtful; see the notes after them.", "structure": {"cell": {"a": 7.466, "b": 6.889, "c": 7.644, "beta": 92.42}, "sites": [["Li", "2a", 0.0859, 0, 0.3126], ["Li", "2a", 0.2965, 0.4988, 0.2072], ["Li", "2a", 0.3015, 0.2614, 0.7359], ["B", "2a", 0.1191, 0.3188, 0.4322], ["B", "2a", 0.1425, 0.471, 0.9206], ["B", "2a", 0.3855, 0.8592, 0.2595], ["N", "2a", 0.3001, 0.9724, 0.8049], ["N", "2a", 0.4538, 0.8698, 0.7402], ["H", "2a", 0.0085, 0.9045, 0.0859], ["H", "2a", 0.0299, 0.829, 0.5098], ["H", "2a", 0.1004, 0.2897, 0.2745], ["H", "2a", 0.148, 0.6114, 0.0161], ["H", "2a", 0.1881, 0.5246, 0.7761], ["H", "2a", 0.1863, 0.8953, 0.7751], ["H", "2a", 0.2044, 0.4662, 0.4595], ["H", "2a", 0.1994, 0.1799, 0.4984], ["H", "2a", 0.2434, 0.343, 0.9755], ["H", "2a", 0.2704, 0.7711, 0.3363], ["H", "2a", 0.3241, 1.0073, 0.1942], ["H", "2a", 0.3149, 0.9682, 0.9379], ["H", "2a", 0.4424, 0.7576, 0.1434], ["H", "2a", 0.4392, 0.8718, 0.6072], ["H", "2a", 0.4469, 0.7268, 0.7739], ["H", "2a", 0.5052, 0.9047, 0.365]], "relaxed_in": "r²SCAN", "starting_structure": "a measured one from the Crystallography Open Database"}, "values": {"has_imaginary_modes": true, "most_imaginary_frequency_cm-1": -83, "most_imaginary_at": "q = (1/2, 0, 0)", "highest_frequency_cm-1": 3496, "optical_frequencies_at_gamma_cm-1": [-67, 64, 73, 81, 89, 90, 102, 114, 128, 144, 147, 152, 156, 157, 171, 179, 181, 184, 187, 189, 203, 206, 214, 214, 222, 225, 234, 240, 249, 250, 260, 277, 281, 287, 292, 306, 307, 313, 313, 324, 324, 336, 341, 365, 368, 385, 387, 408, 412, 420, 421, 427, 436, 436, 440, 454, 454, 458, 476, 490, 494, 523, 526, 562, 582, 959, 959, 1080, 1086, 1090, 1092, 1105, 1105, 1107, 1107, 1121, 1123, 1128, 1129, 1150, 1152, 1158, 1161, 1198, 1198, 1214, 1217, 1223, 1228, 1259, 1260, 1270, 1273, 1290, 1291, 1312, 1313, 1329, 1331, 1339, 1339, 1358, 1361, 1413, 1416, 1666, 1666, 1670, 1674, 2352, 2352, 2355, 2356, 2367, 2368, 2379, 2382, 2394, 2400, 2406, 2407, 2424, 2424, 2426, 2428, 2443, 2443, 2449, 2450, 2477, 2478, 2483, 2492, 3412, 3412, 3418, 3419, 3481, 3484, 3491, 3491], "highest_longitudinal_frequency_at_gamma_cm-1": 3496, "frequencies_at_zone_boundary_cm-1": {"q = (1/2, 0, 0)": [-83, 57, 64, 69, 74, 83, 85, 92, 99, 114, 117, 120, 138, 141, 153, 155, 158, 161, 176, 184, 187, 189, 195, 202, 211, 212, 218, 218, 222, 231, 237, 240, 246, 251, 267, 284, 295, 296, 308, 315, 316, 321, 321, 331, 336, 343, 370, 383, 383, 385, 414, 414, 424, 425, 433, 438, 440, 450, 454, 457, 460, 466, 491, 491, 524, 530, 561, 590, 959, 960, 1080, 1087, 1090, 1094, 1105, 1105, 1107, 1108, 1122, 1123, 1128, 1129, 1151, 1155, 1160, 1160, 1198, 1199, 1215, 1220, 1224, 1229, 1259, 1260, 1271, 1273, 1290, 1291, 1313, 1314, 1329, 1331, 1339, 1339, 1359, 1361, 1413, 1416, 1665, 1669, 1670, 1674, 2352, 2353, 2355, 2357, 2368, 2368, 2380, 2383, 2395, 2398, 2410, 2412, 2425, 2427, 2428, 2429, 2443, 2444, 2450, 2452, 2477, 2480, 2485, 2494, 3412, 3412, 3418, 3419, 3481, 3483, 3491, 3491], "q = (1/2, 0, 1/2)": [-77, 49, 69, 77, 82, 87, 94, 103, 104, 113, 127, 132, 138, 143, 152, 154, 162, 162, 168, 173, 183, 186, 194, 199, 199, 211, 219, 219, 229, 230, 236, 240, 246, 250, 267, 277, 290, 300, 309, 312, 314, 316, 319, 332, 341, 348, 372, 375, 390, 392, 408, 413, 421, 425, 428, 430, 440, 442, 455, 459, 469, 471, 491, 496, 524, 526, 574, 581, 959, 959, 1080, 1086, 1091, 1093, 1105, 1105, 1107, 1108, 1122, 1122, 1125, 1126, 1155, 1157, 1160, 1161, 1198, 1200, 1214, 1217, 1223, 1231, 1259, 1259, 1271, 1273, 1290, 1291, 1313, 1314, 1329, 1331, 1339, 1339, 1359, 1361, 1415, 1415, 1667, 1668, 1669, 1674, 2352, 2354, 2355, 2357, 2368, 2368, 2381, 2385, 2394, 2399, 2409, 2409, 2427, 2428, 2428, 2430, 2441, 2445, 2450, 2451, 2477, 2478, 2487, 2492, 3412, 3412, 3418, 3420, 3480, 3481, 3493, 3494], "q = (0, 0, 1/2)": [-69, 17, 48, 65, 67, 70, 92, 99, 113, 121, 128, 128, 136, 144, 147, 154, 165, 168, 169, 176, 181, 187, 192, 194, 206, 209, 213, 214, 225, 225, 235, 240, 258, 273, 283, 289, 292, 295, 305, 307, 312, 316, 324, 327, 338, 342, 365, 368, 386, 390, 407, 411, 419, 424, 432, 435, 438, 449, 457, 467, 474, 478, 490, 498, 524, 527, 564, 579, 959, 959, 1080, 1086, 1090, 1092, 1105, 1106, 1107, 1109, 1122, 1122, 1125, 1127, 1154, 1156, 1159, 1161, 1198, 1201, 1213, 1216, 1223, 1231, 1259, 1259, 1270, 1274, 1290, 1291, 1313, 1313, 1329, 1331, 1339, 1339, 1359, 1361, 1414, 1415, 1666, 1667, 1669, 1674, 2352, 2354, 2355, 2357, 2367, 2368, 2381, 2389, 2394, 2398, 2407, 2408, 2424, 2426, 2431, 2434, 2441, 2445, 2449, 2452, 2477, 2477, 2485, 2493, 3412, 3413, 3418, 3419, 3481, 3481, 3494, 3495], "q = (0, 1/2, 1/2)": [-37, -37, 81, 81, 99, 99, 108, 108, 114, 114, 123, 123, 138, 138, 143, 143, 157, 157, 173, 173, 183, 183, 196, 196, 211, 211, 214, 214, 224, 224, 235, 235, 254, 254, 281, 281, 300, 300, 305, 305, 314, 314, 322, 322, 343, 343, 366, 366, 387, 387, 411, 411, 423, 423, 435, 435, 448, 448, 452, 452, 473, 473, 496, 496, 523, 523, 573, 573, 960, 960, 1083, 1083, 1091, 1091, 1105, 1105, 1108, 1108, 1123, 1123, 1126, 1126, 1156, 1156, 1163, 1163, 1199, 1199, 1215, 1215, 1226, 1226, 1259, 1259, 1272, 1272, 1290, 1290, 1313, 1313, 1330, 1330, 1339, 1339, 1360, 1360, 1415, 1415, 1667, 1667, 1672, 1672, 2353, 2353, 2356, 2356, 2368, 2368, 2382, 2382, 2397, 2397, 2407, 2407, 2424, 2424, 2433, 2433, 2442, 2442, 2448, 2448, 2480, 2480, 2488, 2488, 3413, 3413, 3418, 3418, 3480, 3480, 3494, 3494], "q = (0, 1/2, 0)": [-33, -33, 60, 60, 76, 76, 95, 95, 112, 112, 130, 130, 133, 133, 155, 155, 164, 164, 175, 175, 179, 179, 197, 197, 205, 205, 218, 218, 225, 225, 244, 244, 261, 261, 279, 279, 293, 293, 304, 304, 313, 313, 331, 331, 344, 344, 368, 368, 386, 386, 413, 413, 422, 422, 436, 436, 445, 445, 452, 452, 469, 469, 494, 494, 524, 524, 574, 574, 961, 961, 1083, 1083, 1091, 1091, 1105, 1105, 1108, 1108, 1123, 1123, 1129, 1129, 1150, 1150, 1164, 1164, 1198, 1198, 1215, 1215, 1226, 1226, 1260, 1260, 1272, 1272, 1290, 1290, 1313, 1313, 1331, 1331, 1339, 1339, 1360, 1360, 1415, 1415, 1666, 1666, 1673, 1673, 2353, 2353, 2355, 2355, 2368, 2368, 2381, 2381, 2397, 2397, 2406, 2406, 2426, 2426, 2431, 2431, 2442, 2442, 2449, 2449, 2481, 2481, 2488, 2488, 3412, 3412, 3418, 3418, 3482, 3482, 3491, 3491], "q = (1/2, 1/2, 1/2)": [-30, -30, 82, 82, 92, 92, 110, 110, 117, 117, 130, 130, 134, 134, 152, 152, 162, 162, 169, 169, 184, 184, 190, 190, 208, 208, 221, 221, 225, 225, 238, 238, 246, 246, 276, 276, 288, 288, 306, 306, 316, 316, 326, 326, 345, 345, 373, 373, 389, 389, 412, 412, 419, 419, 436, 436, 443, 443, 453, 453, 473, 473, 493, 493, 524, 524, 575, 575, 961, 961, 1083, 1083, 1092, 1092, 1105, 1105, 1108, 1108, 1123, 1123, 1126, 1126, 1157, 1157, 1164, 1164, 1199, 1199, 1216, 1216, 1226, 1226, 1259, 1259, 1272, 1272, 1290, 1290, 1313, 1313, 1330, 1330, 1339, 1339, 1360, 1360, 1415, 1415, 1668, 1668, 1673, 1673, 2353, 2353, 2356, 2356, 2368, 2368, 2382, 2382, 2397, 2397, 2409, 2409, 2426, 2426, 2430, 2430, 2443, 2443, 2447, 2447, 2482, 2482, 2488, 2488, 3413, 3413, 3418, 3418, 3480, 3480, 3493, 3493], "q = (1/2, 1/2, 0)": [-21, -21, 77, 77, 90, 90, 95, 95, 104, 104, 130, 130, 146, 146, 149, 149, 160, 160, 176, 176, 179, 179, 192, 192, 208, 208, 216, 216, 227, 227, 238, 238, 256, 256, 277, 277, 290, 290, 312, 312, 317, 317, 325, 325, 340, 340, 376, 376, 385, 385, 416, 416, 422, 422, 435, 435, 446, 446, 457, 457, 462, 462, 492, 492, 526, 526, 576, 576, 961, 961, 1083, 1083, 1092, 1092, 1105, 1105, 1108, 1108, 1123, 1123, 1129, 1129, 1152, 1152, 1165, 1165, 1198, 1198, 1216, 1216, 1226, 1226, 1260, 1260, 1272, 1272, 1290, 1290, 1313, 1313, 1330, 1330, 1339, 1339, 1360, 1360, 1415, 1415, 1666, 1666, 1674, 1674, 2353, 2353, 2355, 2355, 2368, 2368, 2381, 2381, 2396, 2396, 2410, 2410, 2426, 2426, 2431, 2431, 2442, 2442, 2448, 2448, 2482, 2482, 2488, 2488, 3412, 3412, 3419, 3419, 3482, 3482, 3491, 3491]}, "dispersion_cm-1": {"(ζ, 0, 0)": {"ζ = 0": [-66, 0, 0, 0, 64, 78, 81, 89, 90, 102, 115, 128, 144, 147, 152, 157, 157, 178, "…", 3419, 3481, 3484, 3491, 3491], "ζ = 1/4*": [-75, 34, 39, 59, 67, 77, 90, 94, 98, 101, 116, 122, 138, 145, 150, "…", 3419, 3481, 3484, 3491, 3491], "ζ = 1/2": [-83, 57, 64, 69, 74, 83, 85, 92, 99, 114, 117, 120, 138, 141, 153, "…", 3419, 3481, 3483, 3491, 3491]}, "(0, ζ, 0)": {"ζ = 0": [-66, 0, 0, 0, 70, 73, 81, 90, 90, 102, 114, 128, 145, 147, 154, 156, 158, 171, "…", 3419, 3481, 3484, 3491, 3491], "ζ = 1/4*": [-59, 31, 45, 52, 66, 77, 81, 86, 105, 105, 121, 130, 131, 147, 153, "…", 3419, 3481, 3483, 3491, 3491], "ζ = 1/2": [-33, -33, 60, 60, 76, 76, 95, 95, 112, 112, 130, 130, 133, 133, 155, 155, 164, 164, 175, 175, 179, 179, 197, 197, 205, 205, 218, 218, 225, 225, "…", 2488, 2488, 3412, 3412, 3419, 3419, 3482, 3482, 3491, 3491]}, "(0, 0, ζ)": {"ζ = 0": [-66, 0, 0, 0, 64, 74, 81, 89, 90, 102, 115, 128, 144, 147, 152, 157, 157, 171, "…", 3419, 3481, 3484, 3491, 3496], "ζ = 1/4*": [-68, 19, 29, 57, 68, 78, 80, 87, 97, 111, 119, 129, 144, 145, 152, "…", 3419, 3481, 3482, 3492, 3496], "ζ = 1/2": [-69, 17, 48, 65, 67, 70, 92, 99, 113, 121, 128, 129, 136, 144, 147, "…", 3419, 3481, 3481, 3494, 3495]}}, "density_of_states": {"bin_width_cm-1": 200, "percent_of_modes": [16, 18, 12, 0, 1, 12, 13, 1, 3, 0, 0, 7, 10, 0, 0, 0, 0, 6], "percent_imaginary": 0.8}, "mean_frequency_cm-1": null, "zero_point_energy_meV_per_atom": null, "vibrational_entropy_J_per_K_mol_atoms": null, "isochoric_heat_capacity_J_per_K_mol_atoms": null}, "ground_state": {"method": "r²SCAN", "program": "our DFT code", "energy_above_hull_meV_per_atom": 94, "magnetic_order": "none"}, "notes_on_the_results": {"notes": ["There are imaginary modes at 8 of the 8 wavevectors that were calculated. The lowest calculated mode is 83i cm⁻¹ at q = (1/2, 0, 0). It has 82% of its kinetic energy on H. H moves furthest. So the crystal would distort at 0 K, unless zero-point motion prevents it. Heat can make such a structure stable, which harmonic phonons can't show.", "The sums over the modes don't count as values, since they need every mode to be real. With every imaginary mode, which is 0.8% of all, taken as a real one of the same size, the sums over the zone give a mean frequency of 1108 cm⁻¹, a zero-point energy of 206.1 meV per atom, and at 298 K an entropy of 11.4 and a heat capacity of 10.7 J/(K·mol of atoms). The lowest gap in the spectrum runs from 357 to 365 cm⁻¹.", "The remaining notes are on the crystal's structure and ground state.", "Its volume ends 6% smaller than in the measured structure from which it began, which is beyond the usual error."]}, "run_times": {"this_property": ["Our DFT code, r²SCAN single point, 649 runs: from 5 s (48 atoms, 32 k-points) to 32 s (96 atoms, 16 k-points) on 16 vCPUs, summing to 2.2 h.", "Our DFT code, r²SCAN DFPT permittivity and Born charges with their ground state (48 atoms, 24 k-points, further k-points of its own for the field's response): 15 s on 16 vCPUs (AMD EPYC).", "phonopy, phonon spectrum and thermal properties from given force constants (48 atoms): 19 s on 4 vCPUs (AMD EPYC).", "phonopy, phonon density of states from given force constants (48 atoms): 7 s on 4 vCPUs (AMD EPYC).", "phonopy, phonon dispersion from given force constants (48 atoms): 3 s on 4 vCPUs (AMD EPYC).", "Together these used 36 vCPU-hours."]}}